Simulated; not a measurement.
{"formula": "Mn7AuN2", "space_group": "P4/mmm", "property": "optical response and colour of a metal", "method": {"name": "r²SCAN", "program": "dft", "known_error": "In our tests on 21 metals, its reflectance near 633 nm missed the measured one by 4 percentage points in the median, but by 19 to 28 in copper, TiN and AuAl₂, and in an earlier test by 38 in VN."}, "notes": ["The spectrum is that of independent particles, without local fields or spin–orbit coupling. The free electrons' damping isn't calculated, but taken as 0.1 eV. The transitions between bands are smeared by 0.1 eV, and their lifetimes, which would smooth peaks and dips, are left out.", "A reflectance is a flat surface's at normal incidence, and the colour is that of its mirror reflection in daylight. They and ε are means over polarisations. The film is free-standing and has that mean ε, and the sunlight is AM1.5G. The sphere is far smaller than the wavelength, and a value for a range is a mean over photon energy. The dip is the lowest clear local minimum from 390 to 750 nm, and its place is only rough.", "These are the figures of the magnetic order that is given, and can change much with that order. The plasma energy and colour can be far off if the moments are false.", "The lowest plasmon is taken as the first energy at which ε₁ rises through zero with an ε₂ under 2, or under 5 if that zero is sharp. The strongest peak of energy loss can lie far higher. Over 8 eV ε₁ often grazes zero, so the plasmon can be many eV wide, and another zero could have counted. Its energy hasn't been tested against measurement.", "The remaining notes are on the crystal's structure and ground state.", "r²SCAN can give a metal moments that are too large, or that the real one lacks, and can choose the wrong order.", "r²SCAN's large moments on Mn made several metals' volumes over 5% too large in our tests."], "values": {"unscreened_plasma_energy_of_free_electrons_eV": 3.08, "least_unscreened_plasma_energy_over_polarisations_eV": 3.03, "polarisation_of_plasmon_and_onset": "none, as they are those of the mean ε", "lowest_plasmon_eV": 12.27, "interband_onset_eV": null, "reflectance_percent": {"450 nm": 45, "550 nm": 46, "633 nm": 45, "650 nm": 46}, "permittivity_at_633_nm": {"ε1": 6.2, "ε2": 16}, "dip_in_reflectance": {"wavelength_nm": 480, "reflectance_percent": 42}, "interband_ε2": {"0.5 eV": 18, "0.75 eV": 17, "1 eV": 17, "1.25 eV": 20, "1.5 eV": 20, "2 eV": 16, "3 eV": 14, "5 eV": 8.5}, "colour_CIELAB": {"L*": 73, "a*": 1, "b*": 1, "C*": 1}, "sunlight_absorbed_by_an_opaque_piece_percent": 53, "daylight_through_a_10_nm_film_percent": 29, "width_of_hyperbolic_range_eV": 0.0, "absorption_of_a_small_sphere_in_water_um2_per_um3": {"400 to 700 nm": 14, "700 to 1350 nm": 5.3}, "mean_interband_ε2_from_800_to_2500_nm": 18}, "structure": {"cell": {"a": 3.996, "c": 7.992}, "sites": [["Mn", "1a", 0, 0, 0], ["Mn", "1b", 0, 0, 0.5], ["Mn", "1c", 0.5, 0.5, 0], ["Mn", "4i", 0, 0.5, 0.2484], ["Au", "1d", 0.5, 0.5, 0.5], ["N", "2g", 0, 0, 0.2492]], "relaxed_in": "r²SCAN", "starting_structure": "a calculated one, made by putting other elements into a structure from the Materials Project or the Crystallography Open Database and relaxing it with the learned potential PET-OMat"}, "ground_state": {"method": "r²SCAN", "program": "dft", "energy_above_hull_meV_per_atom": 0, "magnetic_order": "ferrimagnetic"}, "notes_on_the_results": {"notes": ["The free electrons' plasma energy is 3.08 eV (3.1 across c and 3.0 along c). The mean ε₁ first rises through zero at 0.63 eV, but with an ε₂ of 21 that is too damped to count as a plasmon. The lowest zero that is sharp, or has little loss, is the plasmon at 12.27 eV.", "Up to 8 eV, the mean ε₂ of the transitions between bands has a local peak of 21 at 1.4 eV. It is already over 1 at 0.3 eV, the lowest energy that is looked at, so no onset is given. A clear window, in which it stays under 1 just above the plasmon, is looked for only where the plasmon lies under 5 eV.", "The absorption of a small sphere of it in water has no strong, clear peak between 0.5 and 5 eV, but rises to 47 μm² per μm³ by 5 eV. The sphere's plasmon needs ε₁ near −3.5 and a small ε₂.", "From 3.56 eV to 3.74 eV, ε₁ is negative for one polarisation and positive for another, and that is the widest of several such stretches. But to count as hyperbolic it has to be larger in size than ε₂ in both, and no such range is 0.05 eV wide. Within that stretch it comes nearest at 3.72 eV, where ε is 0.91 + 9.8i across c and −0.07 + 9.5i along c."]}, "run_times": {"this_property": ["r²SCAN single point with independent-particle optics (10 atoms, 648 k-points, 324-point k-mesh for the optics, 155 bands, k·p interpolation between the k-points, spin-polarised): 2.7 min on 4 vCPUs (AMD EPYC)."]}}